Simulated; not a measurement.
{"formula": "Na2V(SO4)F3", "space_group": "P-1", "property": "infrared spectrum", "method": {"name": "r²SCAN+U (U = 1 eV on V), from the harmonic vibrations at Γ and the Born charges, with those charges from Berry phases, and with the electronic permittivity in HSE06", "program": "dft", "known_error": "In our tests of r²SCAN on 200 measured infrared and Raman lines of 41 crystals, half of the frequencies were within 1.6% and nine in ten within 7%, soft ones worst, but no intensity was compared with a measurement; none of those tests was on a magnet."}, "notes": ["In our tests HSE06's electronic permittivity was 5% below the measured one in MnO, and 7 to 25% below PBEsol+U's in four oxides.", "By symmetry, the optical modes are 30Ag, seen in Raman spectra alone; and 33Au, seen in infrared spectra alone.", "Only a few kinds of bond are examined in naming a mode's motion, so it may also stretch others.", "The lines are at their harmonic, transverse frequencies. Stability away from Γ wasn't calculated. Intensities are areas, averaged over directions and for a mole of the formula as it's written. A relative one has the largest as 100, and is null where symmetry forbids the line. Only the main shares of the kinetic energy are given.", "The remaining notes are on the crystal's structure and ground state.", "In our tests on oxides, the gap in r²SCAN with a U missed measured ones by 0.5 eV on average, and was about as often too wide as too narrow.", "r²SCAN+U can choose the wrong magnetic order, or give one to a crystal that really has none."], "caution": "Some of these results are doubtful; see the notes after them.", "values": {"infrared_active_lines": 33, "strongest_line_cm-1": 1016, "its_intensity_km_per_mol": 739, "total_intensity_km_per_mol": 5050, "highest_polar_longitudinal_frequency_cm-1": 1253, "lines": [{"frequency_cm-1": 76, "symmetry": "Ag", "relative_intensity": null, "raman_active": true, "kinetic_energy": "O 41%, Na 35%, F 22%"}, {"frequency_cm-1": 92, "symmetry": "Ag", "relative_intensity": null, "raman_active": true, "kinetic_energy": "Na 39%, F 29%, O 24%"}, {"frequency_cm-1": 97, "symmetry": "Ag", "relative_intensity": null, "raman_active": true, "kinetic_energy": "O 57%, S 22%", "motion": "shifts SO₄ groups"}, {"frequency_cm-1": 102, "symmetry": "Au", "relative_intensity": 8, "raman_active": false, "kinetic_energy": "Na 75%"}, {"frequency_cm-1": 113, "symmetry": "Au", "relative_intensity": 0, "raman_active": false, "kinetic_energy": "O 47%, Na 25%, V 16%"}, {"frequency_cm-1": 123, "symmetry": "Ag", "relative_intensity": null, "raman_active": true, "kinetic_energy": "Na 44%, F 29%, O 17%"}, {"frequency_cm-1": 125, "symmetry": "Au", "relative_intensity": 2, "raman_active": false, "kinetic_energy": "O 32%, Na 29%, F 20%"}, {"frequency_cm-1": 131, "symmetry": "Ag", "relative_intensity": null, "raman_active": true, "kinetic_energy": "Na 43%, O 25%, F 25%"}, {"frequency_cm-1": 138, "symmetry": "Au", "relative_intensity": 0, "raman_active": false, "kinetic_energy": "O 41%, Na 24%, F 23%"}, {"frequency_cm-1": 142, "symmetry": "Au", "relative_intensity": 1, "raman_active": false, "kinetic_energy": "O 50%, F 24%, Na 18%"}, {"frequency_cm-1": 150, "symmetry": "Ag", "relative_intensity": null, "raman_active": true, "kinetic_energy": "Na 53%, F 37%"}, {"frequency_cm-1": 152, "symmetry": "Au", "relative_intensity": 0, "raman_active": false, "kinetic_energy": "Na 40%, O 24%, F 18%"}, {"frequency_cm-1": 154, "symmetry": "Ag", "relative_intensity": null, "raman_active": true, "kinetic_energy": "O 47%, Na 38%"}, {"frequency_cm-1": 160, "symmetry": "Au", "relative_intensity": 5, "raman_active": false, "kinetic_energy": "Na 35%, O 27%, F 17%"}, {"frequency_cm-1": 171, "symmetry": "Au", "relative_intensity": 10, "raman_active": false, "kinetic_energy": "Na 45%, V 18%, F 15%"}, {"frequency_cm-1": 179, "symmetry": "Ag", "relative_intensity": null, "raman_active": true, "kinetic_energy": "F 38%, Na 34%, O 27%"}, {"frequency_cm-1": 185, "symmetry": "Ag", "relative_intensity": null, "raman_active": true, "kinetic_energy": "Na 43%, F 43%"}, {"frequency_cm-1": 187, "symmetry": "Au", "relative_intensity": 4, "raman_active": false, "kinetic_energy": "Na 43%, F 24%, O 16%"}, {"frequency_cm-1": 197, "symmetry": "Au", "relative_intensity": 2, "raman_active": false, "kinetic_energy": "F 57%, Na 24%"}, {"frequency_cm-1": 198, "symmetry": "Ag", "relative_intensity": null, "raman_active": true, "kinetic_energy": "Na 60%, O 25%"}, {"frequency_cm-1": 199, "symmetry": "Ag", "relative_intensity": null, "raman_active": true, "kinetic_energy": "Na 53%, F 29%, O 15%"}, {"frequency_cm-1": 208, "symmetry": "Au", "relative_intensity": 9, "raman_active": false, "kinetic_energy": "Na 39%, F 37%"}, {"frequency_cm-1": 214, "symmetry": "Au", "relative_intensity": 6, "raman_active": false, "kinetic_energy": "F 29%, Na 29%, O 24%"}, {"frequency_cm-1": 215, "symmetry": "Ag", "relative_intensity": null, "raman_active": true, "kinetic_energy": "F 59%, O 25%"}, {"frequency_cm-1": 222, "symmetry": "Au", "relative_intensity": 0, "raman_active": false, "kinetic_energy": "Na 52%, F 19%, O 18%"}, {"frequency_cm-1": 223, "symmetry": "Ag", "relative_intensity": null, "raman_active": true, "kinetic_energy": "Na 60%, O 21%, F 16%"}, {"frequency_cm-1": 230, "symmetry": "Ag", "relative_intensity": null, "raman_active": true, "kinetic_energy": "F 54%, Na 22%, O 22%"}, {"frequency_cm-1": 238, "symmetry": "Au", "relative_intensity": 7, "raman_active": false, "kinetic_energy": "F 64%, Na 17%"}, {"frequency_cm-1": 240, "symmetry": "Au", "relative_intensity": 4, "raman_active": false, "kinetic_energy": "F 58%, O 27%"}, {"frequency_cm-1": 247, "symmetry": "Ag", "relative_intensity": null, "raman_active": true, "kinetic_energy": "F 43%, Na 38%, O 17%"}, {"frequency_cm-1": 257, "symmetry": "Au", "relative_intensity": 21, "raman_active": false, "kinetic_energy": "F 50%, V 22%, Na 19%"}, {"frequency_cm-1": 265, "symmetry": "Au", "relative_intensity": 11, "raman_active": false, "kinetic_energy": "F 65%, Na 19%"}, {"frequency_cm-1": 275, "symmetry": "Au", "relative_intensity": 2, "raman_active": false, "kinetic_energy": "F 69%, V 15%"}, {"frequency_cm-1": 277, "symmetry": "Ag", "relative_intensity": null, "raman_active": true, "kinetic_energy": "O 73%"}, {"frequency_cm-1": 287, "symmetry": "Ag", "relative_intensity": null, "raman_active": true, "kinetic_energy": "F 49%, O 37%"}, {"frequency_cm-1": 298, "symmetry": "Ag", "relative_intensity": null, "raman_active": true, "kinetic_energy": "F 92%"}, {"frequency_cm-1": 333, "symmetry": "Au", "relative_intensity": 47, "raman_active": false, "kinetic_energy": "V 51%, O 39%"}, {"frequency_cm-1": 349, "symmetry": "Au", "relative_intensity": 23, "raman_active": false, "kinetic_energy": "V 59%, O 23%, F 16%"}, {"frequency_cm-1": 415, "symmetry": "Au", "relative_intensity": 5, "raman_active": false, "kinetic_energy": "V 69%, F 16%", "motion": "stretches V–F"}, {"frequency_cm-1": 447, "symmetry": "Ag", "relative_intensity": null, "raman_active": true, "kinetic_energy": "O 94%", "motion": "bends SO₄ groups"}, {"frequency_cm-1": 457, "symmetry": "Au", "relative_intensity": 5, "raman_active": false, "kinetic_energy": "O 91%", "motion": "bends SO₄ groups"}, {"frequency_cm-1": 467, "symmetry": "Ag", "relative_intensity": null, "raman_active": true, "kinetic_energy": "F 77%, O 22%", "motion": "stretches V–F"}, {"frequency_cm-1": 474, "symmetry": "Ag", "relative_intensity": null, "raman_active": true, "kinetic_energy": "O 61%, F 38%", "motion": "bends SO₄ groups"}, {"frequency_cm-1": 485, "symmetry": "Au", "relative_intensity": 6, "raman_active": false, "kinetic_energy": "O 77%", "motion": "bends SO₄ groups"}, {"frequency_cm-1": 504, "symmetry": "Ag", "relative_intensity": null, "raman_active": true, "kinetic_energy": "F 79%, O 21%", "motion": "stretches V–F"}, {"frequency_cm-1": 507, "symmetry": "Au", "relative_intensity": 62, "raman_active": false, "kinetic_energy": "F 72%, V 27%", "motion": "stretches V–F"}, {"frequency_cm-1": 530, "symmetry": "Au", "relative_intensity": 8, "raman_active": false, "kinetic_energy": "F 55%, V 42%", "motion": "stretches V–F"}, {"frequency_cm-1": 545, "symmetry": "Au", "relative_intensity": 47, "raman_active": false, "kinetic_energy": "F 50%, V 43%", "motion": "stretches V–F"}, {"frequency_cm-1": 561, "symmetry": "Ag", "relative_intensity": null, "raman_active": true, "kinetic_energy": "F 87%", "motion": "stretches V–F"}, {"frequency_cm-1": 595, "symmetry": "Au", "relative_intensity": 6, "raman_active": false, "kinetic_energy": "O 77%, S 20%", "motion": "bends SO₄ groups"}, {"frequency_cm-1": 598, "symmetry": "Ag", "relative_intensity": null, "raman_active": true, "kinetic_energy": "O 73%, S 17%", "motion": "bends SO₄ groups"}, {"frequency_cm-1": 639, "symmetry": "Ag", "relative_intensity": null, "raman_active": true, "kinetic_energy": "O 77%, S 21%", "motion": "bends SO₄ groups"}, {"frequency_cm-1": 641, "symmetry": "Au", "relative_intensity": 12, "raman_active": false, "kinetic_energy": "O 75%, S 22%", "motion": "bends SO₄ groups"}, {"frequency_cm-1": 650, "symmetry": "Ag", "relative_intensity": null, "raman_active": true, "kinetic_energy": "O 76%, S 23%", "motion": "bends SO₄ groups"}, {"frequency_cm-1": 650, "symmetry": "Au", "relative_intensity": 9, "raman_active": false, "kinetic_energy": "O 73%, S 22%", "motion": "bends SO₄ groups"}, {"frequency_cm-1": 958, "symmetry": "Au", "relative_intensity": 86, "raman_active": false, "kinetic_energy": "O 79%, S 21%", "motion": "stretches S–O"}, {"frequency_cm-1": 984, "symmetry": "Ag", "relative_intensity": null, "raman_active": true, "kinetic_energy": "O 92%", "motion": "stretches S–O"}, {"frequency_cm-1": 1016, "symmetry": "Au", "relative_intensity": 100, "raman_active": false, "kinetic_energy": "O 72%, S 27%", "motion": "stretches S–O"}, {"frequency_cm-1": 1050, "symmetry": "Ag", "relative_intensity": null, "raman_active": true, "kinetic_energy": "O 64%, S 35%", "motion": "stretches S–O antisymmetrically"}, {"frequency_cm-1": 1136, "symmetry": "Au", "relative_intensity": 88, "raman_active": false, "kinetic_energy": "O 61%, S 39%", "motion": "stretches S–O antisymmetrically"}, {"frequency_cm-1": 1167, "symmetry": "Ag", "relative_intensity": null, "raman_active": true, "kinetic_energy": "O 58%, S 41%", "motion": "stretches S–O antisymmetrically"}, {"frequency_cm-1": 1206, "symmetry": "Au", "relative_intensity": 85, "raman_active": false, "kinetic_energy": "O 55%, S 45%", "motion": "stretches S–O antisymmetrically"}, {"frequency_cm-1": 1228, "symmetry": "Ag", "relative_intensity": null, "raman_active": true, "kinetic_energy": "O 55%, S 45%", "motion": "stretches S–O antisymmetrically"}]}, "structure": {"cell": {"a": 6.336, "b": 6.408, "c": 7.411, "alpha": 66, "beta": 89.4, "gamma": 85.65}, "sites": [["Na", "2i", 0.2945, 0.3191, 0.2004], ["Na", "2i", 0.4647, 0.2244, 0.7139], ["V", "1a", 0, 0, 0], ["V", "1g", 0, 0.5, 0.5], ["S", "2i", 0.228, 0.7084, 0.7735], ["O", "2i", 0.0472, 0.7068, 0.6466], ["O", "2i", 0.1276, 0.7335, 0.9508], ["O", "2i", 0.3593, 0.8965, 0.6683], ["O", "2i", 0.355, 0.4885, 0.8491], ["F", "2i", 0.0781, 0.2263, 0.7333], ["F", "2i", 0.2651, 0.0218, 0.1066], ["F", "2i", 0.2871, 0.4956, 0.4231]], "relaxed_in": "r²SCAN+U (U = 1 eV on V)", "starting_structure": "a calculated one from the Materials Cloud three-dimensional crystals database, as copied in the data set Massive Atomic Diversity"}, "ground_state": {"method": "r²SCAN+U", "program": "dft", "energy_above_hull_meV_per_atom": 0, "magnetic_order": "ferrimagnetic"}, "notes_on_the_results": {"notes": ["The second strongest line, at 1136 cm⁻¹, is 88% as strong as the strongest, so a small error could make them change places.", "The Born charges, as means over directions and each element's atoms, are 1.14 for Na, 3.42 for V, 3.58 for S, −1.47 for O and −1.13 for F. A line's dipole needn't follow from the mean Born charges, since their principal values run from 2.95 to 4.31 for V, from −3.26 to −0.78 for O and from −2.32 to −0.58 for F.", "The remaining notes are on the crystal's structure and ground state.", "Its opposed V moments are equal, as in an antiferromagnet, and it counts as ferrimagnetic only because no symmetry relates their sites."]}, "run_times": {"this_property": ["r²SCAN+U finite-difference Γ-point phonons with their ground state (22 atoms, 72 k-points, spin-polarised): 1.8 h on 16 vCPUs (AMD EPYC).", "r²SCAN+U single point with Berry-phase polarisation, 67 runs (22 atoms, 100 k-points, spin-polarised): 20 to 63 s each on 16 vCPUs (AMD EPYC), summing to 51 min.", "HSE06 single point (22 atoms, 3×3×3 k-mesh, spin-polarised): 18 min on 16 vCPUs (AMD EPYC).", "HSE06 DFPT permittivity and Born charges with their ground state (22 atoms, 3×3×3 k-mesh, further k-points of its own for the field's response, spin-polarised): 5.8 min on 32 vCPUs (AMD EPYC).", "Together these used 50 vCPU-hours."]}}